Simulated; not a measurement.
{"material": "amorphous Si₇₅B₂₅ oxynitride with 14% N", "family": "silicate glasses and oxynitrides", "design": {"base": "Si", "second": "B", "second_percent": 25, "third": null, "third_percent": 0, "fourth": null, "fourth_percent": 0, "nitrogen": 14}, "nominal_atomic_percent": {"B": 9.08, "N": 8.91, "O": 54.75, "Si": 27.25}, "method": "One cell of this glass, which learned potentials quenched from the melt and DFT then relaxed. One cell's values scatter about the glass's. Springs kept the hot anions from pairing. So fast a quench leaves more disorder than a real glass has, and the composition may really crystallise or unmix. VASP then calculated the cells in r²SCAN+rVV10 at one k-point, without spin. A cell counts as relaxed if no force is over 0.15 eV/Å. A learned potential proposes how the ions follow a strain or a field, and directions in which it slides are pinned. That can leave one cell's modulus a fifth too high. The moduli are Voigt's averages, an upper bound. Neighbours are counted within 1.32 times the cation's usual distance to its three nearest anions, and their means are over the cations. The mean bond length averages each kind of bond's median. The formation energy is from the elements' crystals and molecules, whose runs had their own cutoff and k-meshes, with no correction. The electrons' responses are plain r²SCAN's. The spectrum is of independent electrons on a finer mesh, with the empty bands raised by HSE06's shift. Tauc's line is fitted where α is 30,000 to 200,000 per cm, and no gap is given where it ends well below the cells' lowest transitions. The index is at 633 nm, from ε∞ in a finite field, with that spectrum's dispersion.", "check_against_measurements": {"summary": "Against measurements on dense films and bulk glasses of oxides and oxynitrides, this method's mean error, and its root-mean-square error in a change, were: density 1% low and 5% (45 cases); Young's modulus 18% low and 21% (29 cases); index 1% high and 3% (34 cases); dielectric constant κ 3% low and 37% (76 cases); Tauc gap 13% low and 23% (31 cases, and 1 with no value). Over amorphous materials of all sorts, they were 1% high and 2% for 50 bond lengths, and 1% high and 13% for 53 coordination numbers. No formation energy or thermal conductivity was compared.", "properties": {"density": {"bar": "met", "least_change_taken_as_resolved": "12%"}, "Young's modulus": {"bar": "missed, with an error in a change of 21% (23% among films), against a bar of 11% and 64% for predicting no change", "least_change_taken_as_resolved": "26%"}, "refractive index": {"bar": "missed, with an error in a change of 4.1% among films, against a bar of 3.5% and 19% for predicting no change", "least_change_taken_as_resolved": "7%"}, "dielectric constant κ": {"bar": "missed, with an error in a change of 37% (45% among films), against a bar of 15% and 90% for predicting no change", "least_change_taken_as_resolved": "45%"}, "Tauc gap": {"bar": "missed, with an error in a change of 23%, against a bar of 9% and 39% for predicting no change", "least_change_taken_as_resolved": "26%"}, "mean bond length": {"bar": "missed, with an error in a change of 2.7% among films, against a bar of 2% and 22% for predicting no change", "least_change_taken_as_resolved": "4%"}, "mean coordination number": {"bar": "missed, with an error in a change of 13% (15% among films), against a bar of 10% and 69% for predicting no change", "least_change_taken_as_resolved": "17%"}}}, "caution": "Some of these results are doubtful; see the notes after them.", "atoms_in_the_cell": {"B": 9, "N": 9, "O": 54, "Si": 27}, "density_g_per_cm3": 2.256, "youngs_modulus_gpa": 74.969, "mean_coordination": 3.694, "mean_bond_length_angstrom": 1.587, "formation_energy_ev_per_atom": -2.545, "bulk_modulus_gpa": 46.069, "shear_modulus_gpa": 30.505, "failures": [], "structure_from_the_learned_potential": {"cubic_cell_side_angstrom": 11.071, "positions_angstrom": {"B": [[2.598, 7.685, 4.359], [9.018, 5.876, 10.095], [2.299, 1.047, 7.477], [9.539, 3.006, 7.176], [6.523, 0.085, 5.67], [0.741, 3.522, 1.176], [6.491, 2.156, 4.145], [10.098, 10.483, 5.197], [0.024, 0.166, 7.34]], "N": [[9.957, 0.232, 8.139], [2.759, 6.352, 4.598], [6.314, 5.596, 0.713], [1.334, 8.237, 3.756], [8.66, 9.751, 10.209], [7.459, 7.605, 6.128], [7.638, 1.215, 9.344], [10.784, 3.204, 7.145], [8.128, 7.006, 9.995]], "O": [[6.731, 8.457, 0.641], [6.909, 2.817, 0.351], [7.492, 2.977, 4.489], [11.002, 0.06, 5.955], [3.616, 1.207, 4.327], [9.681, 4.01, 4.33], [0.289, 3.29, 2.43], [8.244, 2.88, 7.231], [1.306, 0.213, 7.853], [4.031, 3.93, 5.143], [0.131, 9.665, 1.725], [0.151, 4.511, 0.471], [7.708, 5.735, 4.12], [1.789, 5.098, 9.583], [6.155, 7.996, 3.802], [7.082, 0.444, 6.833], [0.137, 5.804, 3.385], [3.863, 5.966, 8.212], [1.793, 2.799, 0.638], [8.154, 4.117, 2.154], [5.924, 9.823, 5.662], [3.136, 8.01, 9.751], [6.463, 0.829, 4.57], [10.089, 10.67, 3.847], [2.003, 4.609, 7.063], [2.954, 3.279, 2.9], [5.554, 7.223, 9.751], [5.419, 6.061, 5.396], [3.725, 6.447, 0.754], [9.172, 9.602, 5.722], [5.748, 2.45, 7.777], [3.819, 1.233, 1.606], [4.763, 5.375, 2.985], [2.245, 10.655, 2.901], [1.101, 3.683, 4.841], [2.129, 2.069, 6.601], [3.594, 3.424, 8.869], [1.154, 6.95, 0.133], [7.143, 9.096, 8.269], [9.774, 8.06, 3.172], [3.628, 8.681, 4.612], [9.494, 8.1, 7.89], [4.849, 8.233, 7.48], [10.304, 5.986, 9.657], [5.47, 2.621, 3.396], [4.918, 10.315, 3.082], [5.041, 1.549, 10.094], [3.542, 0.894, 8.067], [2.587, 8.75, 1.246], [10.299, 7.217, 5.504], [6.728, 0.101, 0.499], [8.584, 4.706, 10.669], [4.252, 3.853, 0.798], [8.53, 9.972, 1.863]], "Si": [[2.663, 7.54, 0.187], [7.199, 1.766, 7.783], [9.872, 9.594, 2.649], [6.544, 1.438, 10.673], [0.584, 5.624, 10.468], [8.442, 8.43, 9.08], [4.13, 5.484, 4.547], [8.907, 0.088, 9.291], [7.622, 9.812, 0.556], [7.467, 4.296, 0.708], [6.334, 8.615, 6.965], [6.651, 7.034, 10.891], [6.715, 6.789, 4.803], [3.957, 2.77, 4.051], [8.216, 4.241, 3.756], [1.565, 9.286, 2.408], [9.163, 8.08, 6.279], [3.223, 2.744, 1.396], [4.435, 2.085, 8.685], [4.298, 7.39, 8.787], [4.711, 5.32, 1.374], [1.189, 3.382, 6.415], [3.661, 0.302, 2.952], [2.821, 4.762, 8.411], [0.091, 4.227, 3.735], [5.074, 9.138, 4.17], [10.982, 7.285, 3.981]]}}, "structure_relaxed_by_dft": {"cubic_cell_side_angstrom": 11.075, "positions_angstrom": {"B": [[2.591, 7.674, 4.364], [9.022, 5.871, 10.104], [2.307, 1.054, 7.457], [9.577, 3.009, 7.184], [6.531, 0.08, 5.672], [0.745, 3.523, 1.18], [6.494, 2.146, 4.142], [10.086, 10.491, 5.206], [0.017, 0.187, 7.351]], "N": [[9.967, 0.263, 8.164], [2.745, 6.351, 4.611], [6.315, 5.595, 0.718], [1.325, 8.239, 3.76], [8.652, 9.754, 10.215], [7.465, 7.596, 6.13], [7.638, 1.217, 9.355], [10.82, 3.239, 7.193], [8.134, 7.002, 10.01]], "O": [[6.723, 8.459, 0.649], [6.891, 2.817, 0.353], [7.49, 2.972, 4.493], [10.985, 0.076, 5.963], [3.632, 1.207, 4.332], [9.678, 4.008, 4.336], [0.277, 3.285, 2.431], [8.281, 2.854, 7.227], [1.309, 0.233, 7.851], [4.042, 3.932, 5.144], [0.125, 9.664, 1.73], [0.169, 4.528, 0.482], [7.702, 5.728, 4.11], [1.788, 5.093, 9.575], [6.169, 8.003, 3.802], [7.089, 0.44, 6.836], [0.12, 5.804, 3.372], [3.877, 5.972, 8.238], [1.794, 2.793, 0.64], [8.156, 4.095, 2.153], [5.921, 9.823, 5.666], [3.146, 8.036, 9.761], [6.471, 0.819, 4.568], [10.058, 10.671, 3.853], [2.032, 4.626, 7.048], [2.952, 3.273, 2.901], [5.565, 7.232, 9.752], [5.42, 6.067, 5.399], [3.733, 6.461, 0.746], [9.172, 9.6, 5.741], [5.771, 2.457, 7.773], [3.826, 1.231, 1.609], [4.751, 5.385, 2.987], [2.242, 10.662, 2.913], [1.094, 3.696, 4.841], [2.128, 2.081, 6.583], [3.601, 3.424, 8.863], [1.162, 6.955, 0.121], [7.152, 9.095, 8.269], [9.768, 8.059, 3.168], [3.632, 8.673, 4.607], [9.497, 8.098, 7.901], [4.851, 8.245, 7.483], [10.309, 5.978, 9.659], [5.476, 2.624, 3.39], [4.919, 10.313, 3.081], [5.035, 1.545, 10.082], [3.568, 0.901, 8.021], [2.591, 8.754, 1.264], [10.301, 7.212, 5.505], [6.719, 0.101, 0.499], [8.58, 4.697, 10.673], [4.245, 3.861, 0.801], [8.526, 9.983, 1.86]], "Si": [[2.668, 7.557, 0.188], [7.22, 1.761, 7.787], [9.864, 9.598, 2.648], [6.535, 1.437, 10.676], [0.589, 5.627, 10.465], [8.448, 8.428, 9.095], [4.118, 5.494, 4.553], [8.91, 0.089, 9.3], [7.615, 9.816, 0.553], [7.465, 4.291, 0.707], [6.34, 8.606, 6.969], [6.652, 7.034, 10.901], [6.719, 6.786, 4.802], [3.963, 2.774, 4.051], [8.214, 4.234, 3.754], [1.56, 9.294, 2.415], [9.166, 8.075, 6.291], [3.224, 2.741, 1.394], [4.447, 2.088, 8.667], [4.304, 7.405, 8.797], [4.713, 5.329, 1.374], [1.198, 3.4, 6.414], [3.662, 0.299, 2.957], [2.831, 4.768, 8.409], [0.082, 4.226, 3.734], [5.077, 9.137, 4.171], [10.978, 7.284, 3.979]]}}, "notes_on_the_results": {"known_limit": "Over the 6 cells of amorphous Si₇₅B₂₅ oxynitride with 14% N, 8 of the 54 B atoms have only two neighbours. The learned potential's fast quench often leaves such atoms, so boron's coordination here, and the properties that depend on it, needn't be a real glass's."}, "run_times": ["melt and quench on the learned potential PET-MAD-S 1.6 (with VASP's single points, to correct its pressure), 6 runs (99 to 102 atoms): 5,478 to 5,913 s each on 4 vCPUs (AMD EPYC).", "r²SCAN+rVV10 relaxation in VASP, 6 runs (99 to 102 atoms): 281 to 654 s each on 16 vCPUs (AMD EPYC).", "r²SCAN response to a field in VASP, 4 runs (99 to 102 atoms): 683 to 1,473 s each on 16 vCPUs (AMD EPYC, Intel Xeon).", "r²SCAN response to a field in VASP (again, by damped steps, as the Born charges had missed their sum rule), 2 runs (99 atoms): 1,956 to 2,335 s each on 16 vCPUs (AMD EPYC).", "r²SCAN+rVV10 force constants in VASP, 4 runs (99 to 102 atoms): 426 to 691 s each on 16 vCPUs (AMD EPYC).", "r²SCAN+rVV10 elastic constants in VASP, 6 runs (99 to 102 atoms): 661 to 1,017 s each on 16 vCPUs (AMD EPYC, Intel Xeon).", "HSE06 levels in VASP, 4 runs (99 to 102 atoms): 121 to 148 s each on 16 vCPUs (AMD EPYC, Intel Xeon).", "r²SCAN optical spectrum in VASP, 4 runs (99 to 102 atoms): 309 to 714 s each on 16 vCPUs (AMD EPYC, Intel Xeon)."]}